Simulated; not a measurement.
{"formula": "Sr2RhCu6Zn", "space_group": "C2/m", "property": "plasma frequency and Fermi velocity", "method": {"name": "r²SCAN", "program": "The DFT code and BoltzTraP2 26.3.1", "known_error": "In our tests on 28 metals, its plasma frequencies missed the measured ones by 13% in the median and were mostly too high, most of all in the magnets Fe and FeSn, at 1.7 and 2.6 times the measured."}, "notes": ["BoltzTraP2 interpolated the bands from 2380 irreducible k-points. The sums over the Fermi surface are at 300 K, without spin–orbit coupling. The plasma frequency is Drude's, unscreened. All electrons are taken to have one mean free path λ, which isn't calculated. Correlations that make electrons heavier are left out."], "structure": {"cell": {"a": 12.171, "b": 4.955, "c": 8.504, "beta": 133.69}, "sites": [["Sr", "4i", 0.2686, 0, 0.8221], ["Rh", "2a", 0, 0, 0], ["Cu", "4i", 0.2509, 0, 0.4107], ["Cu", "8j", 0.0309, 0.2477, 0.286], ["Zn", "2d", 0, 0.5, 0.5]], "relaxed_in": "r²SCAN", "starting_structure": "a calculated one from the Alexandria database"}, "values": {"plasma_frequency_eV": 3.33, "rms_fermi_velocity_1e5_m_per_s": 4.55, "resistivity_times_mean_free_path_1e-16_ohm_m2": 22.6, "lowest_plasma_frequency_eV": 2.43, "highest_plasma_frequency_eV": 3.74, "resistivity_times_mean_free_path_along_best_axis_1e-16_ohm_m2": 18.7, "resistivity_times_mean_free_path_along_worst_axis_1e-16_ohm_m2": 38.2}, "ground_state": {"method": "r²SCAN", "program": "dft", "energy_above_hull_meV_per_atom": 68, "magnetic_order": "none"}, "notes_on_the_results": {"notes": ["The plasma frequency is 3.74 eV along b, 3.66 at 5° from c and 2.43 at 5° from the normal to the bc plane, with a root mean square of 3.33. On their own k-mesh, these sums have 0.38 states per eV and atom at the Fermi level.", "The resistivity times λ is 18.7 × 10⁻¹⁶ Ω m² at 5° from c, 18.8 along b and 38.2 at 5° from the normal to the bc plane, with a harmonic mean of 22.6."]}, "run_times": {"this_property": ["r²SCAN single point with band energies, 9 runs (10 atoms, 256 k-points): from 15 s (bands at 320 k-points) to 55 s (bands at 794 k-points) on 16 vCPUs, summing to 5.5 min.", "BoltzTraP2, band interpolation and Boltzmann transport, 4 runs (10 atoms, 4 bands): from 4 s (112 irreducible k-points) to 34 s (2,380 irreducible k-points) on 4 vCPUs (AMD EPYC), summing to 49 s.", "Together these used 90 vCPU-minutes."]}}